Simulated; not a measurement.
{"formula": "AgCu2ZrCl8", "space_group": "P-1", "property": "magnetic ground state among collinear orders", "method": {"name": "r²SCAN+rVV10", "program": "dft", "known_error": "On insulators without a U in our tests, it told rightly whether a magnet has a net moment or is an antiferromagnet in 124 of 135, missed measured ordered moments by 0.4 μB on average, and gave an order to 9 of 22 that really have none. Its competing phases and elements may have used any of our builds. Put on one zero, their energies agreed within 0.13 meV per atom in nine of ten, but about one magnetic run in fifty ended in another state."}, "notes": ["The moments are spins alone, and a site's is that within a sphere whose radius is about 0.4 of its atom's shortest bond.", "A label such as Cl4 counts that element's sites, in the structure's order.", "r²SCAN binds monovalent Cu in halides too weakly against divalent Cu and the metal, by 0.3 to 0.5 eV for each Cu atom in our tests against measurement. So it makes the real CuCl, CuBr and CuI unstable, and halides with less Cu too stable.", "Without a U, the gap in r²SCAN+rVV10 of a compound with moments on an open d shell can be several times too narrow."], "caution": "Some of these results are doubtful; see the notes after them.", "structure": {"cell": {"a": 6.127, "b": 6.43, "c": 7.841, "alpha": 70.79, "beta": 88.58, "gamma": 75.23}, "sites": [["Ag", "1a", 0, 0, 0], ["Cu", "2i", 0.4533, 0.3531, 0.1783], ["Zr", "1b", 0, 0, 0.5], ["Cl", "2i", 0.1063, 0.2171, 0.6737], ["Cl", "2i", 0.0947, 0.2698, 0.2114], ["Cl", "2i", 0.3921, 0.7542, 0.5372], ["Cl", "2i", 0.4249, 0.7344, 0.0668]], "relaxed_in": "r²SCAN+rVV10", "starting_structure": "a calculated one from the Alexandria database"}, "values": {"magnetic_order": "antiferromagnetic", "kind_of_order_is_decided_in_this_method": true, "net_moment_μB_per_formula_unit": 0.0, "site_moments_μB": {"Cu": [0.33, -0.33], "Cl4": [0.08, -0.08]}, "list_of_orders": [{"order": "the ground state's order (spins opposed in none of the Cu–Cu pairs at 2.95 Å, none at 5.49 Å, all at 5.85 Å and none at 5.98 Å)", "energy_meV_per_magnetic_atom": -1.2}, {"order": "spins opposed in none of the Cu–Cu pairs at 2.95 Å, all at 5.49 Å, all at 5.85 Å and none at 5.98 Å", "energy_meV_per_magnetic_atom": -1.1}, {"order": "spins opposed in none of the Cu–Cu pairs at 2.95 Å, none at 5.49 Å, none at 5.85 Å and all at 5.98 Å", "energy_meV_per_magnetic_atom": -1.1}, {"order": "spins opposed in none of the Cu–Cu pairs at 2.95 Å, all at 5.49 Å, none at 5.85 Å and all at 5.98 Å", "energy_meV_per_magnetic_atom": -0.7}, {"order": "parallel spins", "energy_meV_per_magnetic_atom": 0}, {"order": "spins opposed in all of the Cu–Cu pairs at 2.95 Å, none at 5.49 Å, all at 5.85 Å and none at 5.98 Å", "energy_meV_per_magnetic_atom": 66}]}, "ground_state": {"method": "r²SCAN+rVV10", "program": "dft", "energy_above_hull_meV_per_atom": 22}, "notes_on_the_results": {"notes": ["By their coarse meshes of k-points, the list's energies can be several meV off.", "Spins are parallel out to 5.49 Å, and opposed in all of the Cu–Cu pairs at 5.85 Å and in none at 5.98 Å. The spins form alternating (100) layers, 5.9 Å apart.", "This is the lowest state found from 23 collinear starts. The list's distances and energies, per Cu, are from rougher runs with fewer k-points, on the structure relaxed from parallel spins. With the full k-points, and relaxed only where that promised a gain, this state lies 1.2 meV per Cu below parallel spins. Relaxing this order promised next to no gain, so its structure is the one to which the parallel start relaxed. The list leaves out further states, from 0.0 up. In the list, the state at +66 is a metal."]}}